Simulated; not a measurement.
{"formula": "BaSc2Te4", "space_group": "Pnma", "property": "point defect", "of": {"defect": "interstitial H"}, "method": {"name": "HSE06 supercell at one k-point, with the atoms held where r²SCAN+rVV10 left them after a search in PBEsol, and corrected for its size", "program": "VASP 6.6.1, with our DFT code for the band gap and the permittivities, and pydefect 0.10.1 for the correction", "known_error": "Hydrogen's levels were 0.09 eV from measured ones on average in eight semiconductors."}, "notes": ["Charges from +1 to −1 were calculated, in a supercell of 84 atoms whose images lie 12.9 Å apart. There, at one mean-value k-point, away from Γ, VASP relaxed eleven defect structures with PBEsol, and then, with r²SCAN+rVV10, the best at each charge that the defect held. A relaxation stops, often at its first step in the second functional, once it is predicted to gain under 4 meV more in the first or 8 meV in the second, and that gain is counted. One that runs out of steps may have up to 50 meV left. The size correction (after Kumagai and Oba) uses a static permittivity of 16 to 20 by axis.", "Only its likeliest places were calculated, so a lower one may have been missed. Only the nearest neighbours are listed, so longer bonds may be left out.", "The remaining notes are on the crystal's structure and ground state.", "Without spin–orbit coupling, a narrow gap in r²SCAN+rVV10 of a compound of Sb, Te, Hg or Tl can be too wide as well as too narrow.", "With spin–orbit coupling a gap in r²SCAN+rVV10 is usually too narrow, so it needn't be nearer the real one than the gap without."], "caution": "The crystal's structure or ground state is in some doubt; see the notes after the results.", "structure": {"cell": {"a": 13.349, "b": 4.284, "c": 15.595}, "sites": [["Ba", "4c", 0.2374, 0.25, 0.1718], ["Sc", "4c", 0.0561, 0.25, 0.3904], ["Sc", "4c", 0.0804, 0.25, 0.9035], ["Te", "4c", 0.0882, 0.25, 0.5738], ["Te", "4c", 0.297, 0.25, 0.8502], ["Te", "4c", 0.3781, 0.25, 0.5264], ["Te", "4c", 0.4716, 0.25, 0.2845]], "relaxed_in": "r²SCAN+rVV10", "starting_structure": "a calculated one from the Materials Project"}, "values": {"host_band_gap_eV": 1.04, "stable_charges": [1, -1], "transition_levels": [{"charges": "+1/-1", "above_valence_band_eV": 0.66, "below_conduction_band_eV": 0.38}]}, "ground_state": {"method": "r²SCAN+rVV10", "program": "our DFT code", "energy_above_hull_meV_per_atom": 0, "magnetic_order": "none"}, "notes_on_the_results": {"notes": ["VASP then ran HSE06 on two of the defect's structures and on the perfect cell, with the atoms held. Those are the states that were stable in r²SCAN or might become so, and the hybrid hasn't tested any other charge. The valence-band top is the perfect cell's highest level, moved by r²SCAN's step from its k-point to the true top, and the gap of 1.0 eV is HSE06's by our DFT code. These values leave out spin–orbit coupling, which narrows the ground state's gap by 0.22 eV.", "As the Fermi level rises through the gap, the defect's charge goes from +1 to −1. (+1/−1) lies 0.66 eV above the valence-band top and 0.38 eV below the conduction-band bottom. It takes more than one electron at once (negative U), and there the charge 0 lies 0.36 eV higher by a hydrogen-like estimate.", "Counting from the valence-band top, the study from r²SCAN+rVV10's energies, in the same gap, has (+1/−1) at 0.60 eV.", "At a charge of +1, it has 1 Te at 1.78 Å. At a charge of −1, it has 1 Sc at 1.90 Å and 1 Ba at 2.77 Å.", "The remaining notes are on the crystal's structure and ground state.", "The ground state's band edges weren't searched for again with spin–orbit coupling, so its gap with that may be too wide."]}, "run_times": {"this_property": ["Our DFT code, r²SCAN single point, 2 runs (28 atoms): 23 s (12 k-points) and 91 s (60 k-points) on 4 vCPUs (Intel Xeon).", "Our DFT code, r²SCAN single point with band energies (28 atoms, 24 k-points, bands at 63 k-points): 4 s on one H100 GPU.", "Our DFT code, r²SCAN single point with band energies (28 atoms, 24 k-points, bands at 4 k-points): 67 s on 4 vCPUs (Intel Xeon Platinum 8375C).", "Our DFT code, HSE06 single point with band energies (28 atoms, 10 k-points, bands at 1 k-point): 4.8 min on 32 vCPUs (AMD EPYC).", "Our DFT code, r²SCAN single point with band energies (28 atoms, 24 k-points, bands at 4 k-points): 16 s on 16 vCPUs (AMD EPYC).", "Our DFT code, r²SCAN DFPT Γ-point phonons, permittivity and Born charges with their ground state (28 atoms, 60 k-points, further k-points of its own for the field's response): 9.6 min on 16 vCPUs (AMD EPYC).", "pydefect, finite-size charge corrections, 13 runs: 2 to 3 s each on 4 vCPUs, summing to 36 s.", "Its runs, timed or not, include those on the perfect crystal, and the semilocal search for the defect's structures."]}}